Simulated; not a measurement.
{"formula": "AgBS2", "space_group": "R3c", "property": "point defect", "of": {"defect": "S vacancy", "site_is_one_of": [["S", "18b", 0.0429, 0.2461, 0.6417], ["S", "18b", 0.131, 0.0229, 0.1217]]}, "method": {"name": "DD-RSH-CAM supercell at one k-point, with the atoms held where r²SCAN left them after a search in PBEsol, and corrected for its size", "program": "VASP 6.6.1, with our DFT code for the band gap and the permittivities, and pydefect 0.10.1 for the correction", "known_error": "Seven anion vacancies' levels were 0.2 eV from measured ones on average."}, "notes": ["Charges from +2 to −2 were calculated, in a supercell of 48 atoms whose images lie 10.2 Å apart. There, at one mean-value k-point, away from Γ, VASP relaxed twelve defect structures with PBEsol, and then, with r²SCAN, the best at each charge that the defect held. A relaxation stops, often at its first step in the second functional, once it is predicted to gain under 4 meV more in the first or 8 meV in the second, and that gain is counted. One that runs out of steps may have up to 50 meV left. The size correction (after Kumagai and Oba) uses a static permittivity of 5.0 to 7.4 by axis.", "Only the nearest neighbours are listed, so longer bonds may be left out.", "The remaining notes are on the crystal's structure and ground state.", "r²SCAN puts Cu's and Ag's filled d levels too high, so such a compound's gap is typically 0.6 to 1.1 eV too narrow, and can close."], "caution": "Some of these results are doubtful; see the notes after them.", "structure": {"cell": {"a": 15.517, "c": 7.322}, "sites": [["Ag", "18b", 0.0131, 0.4686, 0], ["B", "18b", 0.021, 0.1208, 0.6265], ["S", "18b", 0.0429, 0.2461, 0.6417], ["S", "18b", 0.131, 0.0229, 0.1217]], "relaxed_in": "r²SCAN", "starting_structure": "a guess, made by putting other elements into another crystal's structure, and relaxing or resizing it with learned potentials"}, "values": {"host_band_gap_eV": 3.86, "stable_charges": [2, 0, -1, -2], "transition_levels": [{"charges": "+2/0", "above_valence_band_eV": 0.67, "below_conduction_band_eV": 3.19}, {"charges": "0/-1", "above_valence_band_eV": 3.14, "below_conduction_band_eV": 0.72}, {"charges": "-1/-2", "above_valence_band_eV": 3.86, "below_conduction_band_eV": 0.0}]}, "ground_state": {"method": "r²SCAN", "program": "our DFT code", "energy_above_hull_meV_per_atom": 0, "magnetic_order": "none"}, "notes_on_the_results": {"notes": ["VASP then ran DD-RSH-CAM on six of the defect's structures and on the perfect cell, with the atoms held. Those are the states that were stable in r²SCAN or might become so, and the hybrid hasn't tested any other charge. The valence-band top is the perfect cell's highest level, moved by r²SCAN's step from its k-point to the true top, and the gap of 3.9 eV is DD-RSH-CAM's by our DFT code. DD-RSH-CAM's share of exact exchange falls from 100% at short range to 20% at long range, which is the inverse of the crystal's electronic permittivity, and is half way between at 0.4 Å.", "As the Fermi level rises through the gap, the defect's charge goes from +2 to 0, then −1, then −2. (+2/0) lies 0.67 eV above the valence-band top and 3.19 eV below the conduction-band bottom. It takes more than one electron at once (negative U), and there the charge +1 lies 0.21 eV higher. (0/−1) lies 3.14 eV above the valence-band top and 0.72 eV below the conduction-band bottom. (−1/−2) lies 3.86 eV above the valence-band top and 0.00 eV below the conduction-band bottom.", "Counting from the valence-band top, the study from r²SCAN's energies, in HSE06's gap of 3.0 eV, has (+2/0) at 0.16 eV; (0/−1) at 2.47 eV; (−1/−2) at 2.92 eV. That puts (+2/0) 2.88 eV, (0/−1) 0.57 eV and (−1/−2) 0.11 eV below HSE06's conduction-band bottom.", "At a charge of +2, one Ag atom nearby moves 1.5 Å away from the site, and then has 2 S at 2.34 Å, while 2 other Ag atoms move 0.9 Å away from the site. At a charge of 0, one Ag atom nearby moves 1.3 Å towards the site, and then has 1 B at 2.25 Å, 1 S at 2.56 Å and 1 Ag at 2.71 Å, while one other Ag atom moves 1.0 Å. At a charge of −1, with one unpaired electron and 37% of the atoms' spin on one B, one Ag atom nearby moves 1.3 Å towards the site, and then has 1 B at 2.20 Å, 1 S at 2.57 Å and 1 Ag at 2.78 Å, while 2 other Ag atoms move 0.8 to 0.9 Å. At a charge of −2, one Ag atom nearby moves 1.4 Å towards the site, and then has 1 B at 2.19 Å, 1 S at 2.59 Å and 1 Ag at 3.01 Å, while 2 other Ag atoms move 1.1 to 1.3 Å.", "At a charge of 0, DD-RSH-CAM leaves a force of 0.7 eV/Å, net of any in the perfect cell, on an atom, so that state might gain up to some tenths of an eV by relaxing.", "It didn't settle on every site, so a lower one may have been missed. That near the conduction-band bottom, and at so high a charge, (−1/−2) may not lie in the gap at all, given the error of the correction for the cell's size.", "The remaining notes are on the crystal's structure and ground state.", "Only estimates put some other structures of this formula higher, so one may still be lower. They rest partly on stored DFT results in our DFT code's r²SCAN+rVV10, shifted by a fit to the scale of our DFT code's r²SCAN, and partly on a structure that a learned potential relaxed, and DFT didn't."]}, "run_times": {"this_property": ["Our DFT code, r²SCAN DFPT permittivity and Born charges with their ground state (24 atoms, 32 k-points, further k-points of its own for the field's response): 28 s on 16 vCPUs (AMD EPYC).", "Our DFT code, RPA@r²SCAN dielectric matrix at one q-point with its ground state (24 atoms, 2 k-points, 2,123 empty bands, 100 eV screening cutoff): 2.3 min on 16 vCPUs (Intel Xeon).", "Our DFT code, DD-RSH-CAM single point (24 atoms, 28 k-points): 3.1 min on 16 vCPUs (Intel Xeon).", "Our DFT code, DD-RSH-CAM's screened stand-in single point with band energies (24 atoms, 28 k-points, bands at 2 k-points): 3.6 min on 16 vCPUs (Intel Xeon).", "Our DFT code, r²SCAN single point (24 atoms, 28 k-points): 29 s on 4 vCPUs (Intel Xeon).", "Our DFT code, HSE06 single point with band energies (24 atoms, 28 k-points, bands at 2 k-points): 3.8 min on 16 vCPUs (AMD EPYC).", "Our DFT code, r²SCAN single point with band energies (24 atoms, 54 k-points, bands at 4 k-points): 52 s on 4 vCPUs (Intel Xeon).", "Our DFT code, r²SCAN DFPT Γ-point phonons, permittivity and Born charges with their ground state (24 atoms, 32 k-points, further k-points of its own for the field's response): 95 s on 16 vCPUs (AMD EPYC).", "pydefect, finite-size charge corrections, 23 runs: 2 to 3 s each on 4 vCPUs, summing to 49 s.", "Its runs, timed or not, include those on the perfect crystal, and the semilocal search for the defect's structures."]}}